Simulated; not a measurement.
{"formula": "Ni8Pt6Zn", "space_group": "P-1", "property": "Bader charges", "method": {"name": "r²SCAN, with Bader's analysis of the density", "program": "our DFT code", "known_error": "In our tests on over 100 crystals, our DFT code's and VASP's mean charges of an element differed by 0.01 e in the median, and by about 0.3 e at most, in perchlorates, where our DFT code's match a calculation with all the electrons."}, "notes": ["Sites are numbered by element in the order of the structure's list, and are given only where an element's atoms differ by 0.05 e or more.", "A Bader charge is not an oxidation state: in a salt it's usually smaller, and in an alloy it also counts how the atoms share the space.", "Our own script averages the atoms' charges, and gives any maximum of the density on a bond between two like atoms of a non-metal or metalloid to those atoms.", "Electrons between the atoms, as in an electride, count as an atom's unless the density has a maximum there.", "The values leave out spin–orbit coupling.", "The remaining notes are on the crystal's structure and ground state.", "r²SCAN can give a metal moments that are too large, or that the real one lacks, and can choose the wrong order."], "structure": {"cell": {"a": 4.577, "b": 6.915, "c": 6.937, "alpha": 95.32, "beta": 108.52, "gamma": 108.99}, "sites": [["Ni", "2i", 0.0605, 0.4677, 0.3315], ["Ni", "2i", 0.27, 0.8625, 0.3332], ["Ni", "2i", 0.3296, 0.3325, 0.6665], ["Ni", "2i", 0.3952, 0.8002, -0.0008], ["Pt", "2i", 0.1437, 0.9418, 0.6724], ["Pt", "2i", 0.1946, 0.3968, 0.9943], ["Pt", "2i", 0.4782, 0.2779, 0.343], ["Zn", "1a", 0, 0, 0]], "relaxed_in": "r²SCAN", "starting_structure": "a calculated one from the Alexandria database"}, "values": {"mean_charges_e": {"Ni": 0.3, "Pt": -0.5, "Zn": 0.61}, "charges_of_unlike_sites_e": {"Ni1": 0.31, "Ni2": 0.3, "Ni3": 0.32, "Ni4": 0.27}, "mean_basin_volumes_Å3": {"Ni": 10.4, "Pt": 16.6, "Zn": 10.0}}, "ground_state": {"method": "r²SCAN", "program": "our DFT code", "energy_above_hull_meV_per_atom": 43, "magnetic_order": "ferromagnetic"}, "run_times": {"this_property": ["Our DFT code, r²SCAN single point with Bader charges (15 atoms, 528 k-points, spin-polarised): 3.8 min on 16 vCPUs (AMD EPYC)."]}}